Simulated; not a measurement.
{"formula": "Ni3(SeO3)3·H2O", "space_group": "P-1", "property": "altermagnetism and spin splitting", "method": {"name": "r²SCAN+U (U = 2.4 eV on Ni)", "program": "dft", "known_error": "Its classing of a given order agreed with a second analysis for all 137 antiferromagnets in our tests, so it is as sure as the calculated order and structure."}, "notes": ["These values belong to the calculated collinear order, which may well not be the real one, and another order would have others.", "The remaining notes are on the crystal's structure and ground state.", "In our tests on oxides of divalent Mn or Ni, the gap in r²SCAN with a U was mostly too narrow, by up to 1.8 eV.", "r²SCAN+U can choose the wrong magnetic order, or give one to a crystal that really has none."], "caution": "The crystal's structure or ground state is in some doubt; see the notes after the results.", "values": {"is_altermagnet": false, "largest_spin_moment_within_a_sphere_μB": 1.72}, "measured": ["Measured: ordered moment 2.3 μB (triclinic selenite hydrate, for Ni, 2 K, neutron powder diffraction).", "Measured: ordered moment 2 μB (triclinic selenite hydrate, for Ni, 2 K, neutron powder diffraction)."], "structure": {"cell": {"a": 8, "b": 8.17, "c": 8.43, "alpha": 69.49, "beta": 62.62, "gamma": 67.87}, "sites": [["Ni", "1a", 0, 0, 0], ["Ni", "1h", 0.5, 0.5, 0.5], ["Ni", "2i", 0.1523, 0.5374, 0.3008], ["Ni", "2i", 0.2103, 0.3669, 0.8898], ["H", "2i", 0.4406, 0.3132, 0.0919], ["H", "2i", 0.4633, 0.6217, 0.8189], ["Se", "2i", 0.0676, 0.7368, 0.7363], ["Se", "2i", 0.2981, 0.1702, 0.5605], ["Se", "2i", 0.3246, 0.8297, 0.2027], ["O", "2i", 0.0373, 0.4462, 0.1701], ["O", "2i", 0.0503, 0.1914, 0.0623], ["O", "2i", 0.096, 0.3276, 0.5252], ["O", "2i", 0.1983, 0.7873, 0.1106], ["O", "2i", 0.2091, 0.0161, 0.7437], ["O", "2i", 0.2925, 0.6049, 0.7399], ["O", "2i", 0.306, 0.6372, 0.3768], ["O", "2i", 0.364, 0.2906, 0.6456], ["O", "2i", 0.4138, 0.3757, 0.1863], ["O", "2i", 0.4445, 0.2244, 0.9523]], "relaxed_in": "r²SCAN+U (U = 2.4 eV on Ni)", "starting_structure": "a measured one from the Crystallography Open Database"}, "ground_state": {"method": "r²SCAN+U", "program": "dft", "energy_above_hull_meV_per_atom": 0, "magnetic_order": "antiferromagnetic", "kind_of_order_is_decided_in_this_method": false}, "notes_on_the_results": {"notes": ["In the calculated order, spins are opposed in all of the Ni3–Ni3 pairs at 3.12 Å and in all of the Ni4–Ni4 pairs at 3.33 Å. An element's sites are numbered as they come in the structure. The real crystal's pattern can be another.", "It isn't an altermagnet, since a translation takes one spin's atoms to the other's, which makes the two spins' bands the same at every k-point. None of the orders that were searched is one.", "The remaining notes are on the crystal's structure and ground state.", "The magnetic order is undecided, since the lowest states are too close to rank with confidence.", "In rougher runs, whose k-points may differ, another magnetic order lies only 1.2 meV per Ni above the one that is given, and has a gap in r²SCAN+U that is about 0.3 eV narrower."]}}